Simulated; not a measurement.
{"formula": "BaPbF6", "space_group": "R-3m", "property": "band gap", "method": {"name": "HSE06, without phonons or spin–orbit coupling, but for the values that name the coupling", "program": "dft", "known_error": "In our tests on ten ionic halides to which it gave 4 to 6 eV, HSE06 was 1.1 to 2.6 eV narrower than the measured band gap."}, "notes": ["The change that spin–orbit coupling makes to the gap is from HSE06 made self-consistent with it.", "The remaining notes are on the crystal's structure and ground state.", "A real form can lie above another if it is made at high pressure or temperature. DFT can also misrank two forms, as r²SCAN puts rutile above anatase, and hcp Co above bcc."], "caution": "The crystal's structure or ground state is in some doubt; see the notes after the results.", "values": {"band_gap_eV": 5.32, "gap_type": "direct", "valence_top_at": "Γ", "conduction_bottom_at": "Γ", "least_direct_gap_eV": 5.32, "band_gap_with_spin_orbit_eV": 5.35, "least_direct_gap_with_spin_orbit_eV": 5.35}, "structure": {"cell": {"a": 7.607, "c": 7.592}, "sites": [["Ba", "3a", 0, 0, 0], ["Pb", "3b", 0, 0, 0.5], ["F", "18h", 0.1213, 0.8787, 0.674]], "relaxed_in": "r²SCAN", "starting_structure": "a calculated one from the Materials Project"}, "ground_state": {"method": "r²SCAN", "program": "dft", "energy_above_hull_meV_per_atom": 12, "band_gap_eV": 3.86, "band_gap_with_spin_orbit_eV": 3.89, "magnetic_order": "none"}, "notes_on_the_results": {"notes": ["The remaining notes are on the crystal's structure and ground state.", "The crystal lies 12 meV per atom above another structure of this formula, one built by analogy with a form of BaSnF₆, in space group R-3."]}, "run_times": {"this_property": ["HSE06 single point with band energies (8 atoms, 54 k-points, bands at 2 k-points): 11 s on 16 vCPUs (AMD EPYC).", "HSE06 single point (8 atoms, 54 k-points): 8 s on 16 vCPUs (AMD EPYC).", "HSE06+SOC single point (8 atoms, 54 k-points): 31 s on 16 vCPUs (AMD EPYC).", "Together these used 13 vCPU-minutes."]}}